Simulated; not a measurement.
{"series": "Ions by the loss of OtBu from M(OtBu)2, in the gas", "what_changes": "the central atom, M", "about": "These values are gathered from the members' own records, and the series may have further members that aren't given here. A pair of members is compared in the methods that have both. The methods disagree on it if two put it in opposite orders, each by more than any stated margin, and it's otherwise too close to tell if one is within that margin. Signs are counted likewise. A percentage is null where the mean size is within the margin. Agreement between methods doesn't show that they're right.", "quantities": [{"quantity": "the threshold at 0 K of dissociative attachment, with the electron on what is lost, in eV", "methods_and_checks": ["A threshold is the least energy that an electron has to bring for the parts at rest, with no barrier or resonance calculated, and a negative one means that the step gives out energy. Single points in PySCF, in a triple-zeta basis with diffuse functions (quadruple zeta for CCSD(T)), on ωB97X-D3(BJ) structures, with a shared spin–orbit shift and, unless the value is vertical, zero-point energy. A member may never have been made. Each ion has the lowest form that any start reached. Other isomers weren't searched for, and may lie lower. Thresholds of attachment aren't checked against measurements."], "members": [{"member": "e⁻ + Ti(OtBu)2 → Ti(OtBu) + OtBu⁻", "note": "The methods disagree on the spin of Ti(OtBu): the quartet is lower in PBE0-D3(BJ) and r²SCAN-D4, by up to 0.25 eV. The relaxed Ti(OtBu) is taken as the doublet in every method. In the reference determinant of B2GP-PLYP-D3(BJ), Ti(OtBu) is a mixture of spins (⟨S²⟩ is 1.40, against 0.75 for a pure doublet), which makes B2GP-PLYP-D3(BJ) less sure.", "ωB97M-V": 3.16, "PBE0-D3(BJ)": 3.42, "r²SCAN-D4": 3.5, "B2GP-PLYP-D3(BJ)": 3.46}, {"member": "e⁻ + Zr(OtBu)2 → Zr(OtBu) + OtBu⁻", "note": "In ωB97M-V, Zr(OtBu)2 is a mixture of spins (⟨S²⟩ is 0.44, against 0.00 for a pure singlet), and no energy is corrected for that. In the reference determinant of B2GP-PLYP-D3(BJ), Zr(OtBu) is a mixture of spins (⟨S²⟩ is 0.94, against 0.75 for a pure doublet), which makes B2GP-PLYP-D3(BJ) less sure.", "ωB97M-V": 3.23, "PBE0-D3(BJ)": 3.37, "r²SCAN-D4": 3.29, "B2GP-PLYP-D3(BJ)": 3.32}, {"member": "e⁻ + Hf(OtBu)2 → Hf(OtBu) + OtBu⁻", "ωB97M-V": 3.52, "PBE0-D3(BJ)": 3.48, "r²SCAN-D4": 3.29, "B2GP-PLYP-D3(BJ)": 3.67}, {"member": "e⁻ + Zn(OtBu)2 → Zn(OtBu) + OtBu⁻", "ωB97M-V": 1.93, "PBE0-D3(BJ)": 1.86, "r²SCAN-D4": 1.82, "B2GP-PLYP-D3(BJ)": 1.94}, {"member": "e⁻ + Si(OtBu)2 → Si(OtBu) + OtBu⁻", "ωB97M-V": 3.08, "PBE0-D3(BJ)": 2.91, "r²SCAN-D4": 2.84, "B2GP-PLYP-D3(BJ)": 3.0}, {"member": "e⁻ + Sn(OtBu)2 → Sn(OtBu) + OtBu⁻", "ωB97M-V": 1.79, "PBE0-D3(BJ)": 1.75, "r²SCAN-D4": 1.72, "B2GP-PLYP-D3(BJ)": 1.85}, {"member": "e⁻ + S(OtBu)2 → S(OtBu) + OtBu⁻", "ωB97M-V": 1.02, "PBE0-D3(BJ)": 0.97, "r²SCAN-D4": 0.87, "B2GP-PLYP-D3(BJ)": 0.91}], "agreement": {"margin": 0.05, "all methods": {"on_each_member's_sign": {"agree": 7, "disagree": 0}, "on_each_pair's_order": {"agree": 18, "disagree": 2, "too_close_to_tell": 1}}, "PBE0-D3(BJ) against ωB97M-V": {"on_each_member's_sign": {"agree": 7, "disagree": 0}, "on_each_pair's_order": {"agree": 20, "disagree": 0, "too_close_to_tell": 1}, "mean_difference": 0.00429, "mean_absolute_difference_as_percent_of_the_mean_size": 4.3, "mean_absolute_difference_in_changes_between_members_as_percent_of_their_mean_size": 14.8}, "r²SCAN-D4 against ωB97M-V": {"on_each_member's_sign": {"agree": 7, "disagree": 0}, "on_each_pair's_order": {"agree": 18, "disagree": 2, "too_close_to_tell": 1}, "mean_difference": -0.0571, "mean_absolute_difference_as_percent_of_the_mean_size": 6.8, "mean_absolute_difference_in_changes_between_members_as_percent_of_their_mean_size": 20.7}, "B2GP-PLYP-D3(BJ) against ωB97M-V": {"on_each_member's_sign": {"agree": 7, "disagree": 0}, "on_each_pair's_order": {"agree": 20, "disagree": 1}, "mean_difference": 0.06, "mean_absolute_difference_as_percent_of_the_mean_size": 4.5, "mean_absolute_difference_in_changes_between_members_as_percent_of_their_mean_size": 15.2}}}, {"quantity": "the threshold at 0 K of dissociative ionisation, in eV", "methods_and_checks": ["A threshold is the least energy that an electron has to bring for the parts at rest, with no barrier or resonance calculated, and a negative one means that the step gives out energy. Single points in PySCF, in a triple-zeta basis with diffuse functions (quadruple zeta for CCSD(T)), on ωB97X-D3(BJ) structures, with a shared spin–orbit shift and, unless the value is vertical, zero-point energy. A member may never have been made. Each ion has the lowest form that any start reached. Other isomers weren't searched for, and may lie lower. The check that follows covers only the members that are marked as within it. On 16 measured thresholds of dissociative ionisation (of halomethanes, three hydrides and three carbonyls), ωB97M-V is off by a mean of 0.25 eV (2.1%), which passes the limit of 3% that was set beforehand, as do its trends."], "members": [{"member": "e⁻ + Ti(OtBu)2 → Ti(OtBu)⁺ + OtBu + 2 e⁻", "ωB97M-V": 10.89, "PBE0-D3(BJ)": 10.8, "r²SCAN-D4": 10.77, "B2GP-PLYP-D3(BJ)": 11.05}, {"member": "e⁻ + Zr(OtBu)2 → Zr(OtBu)⁺ + OtBu + 2 e⁻", "note": "In ωB97M-V, Zr(OtBu)2 is a mixture of spins (⟨S²⟩ is 0.44, against 0.00 for a pure singlet), and no energy is corrected for that.", "ωB97M-V": 10.86, "PBE0-D3(BJ)": 10.61, "r²SCAN-D4": 10.56, "B2GP-PLYP-D3(BJ)": 10.86}, {"member": "e⁻ + Zn(OtBu)2 → Zn(OtBu)⁺ + OtBu + 2 e⁻", "note": "In ωB97M-V the form found of Zn(OtBu)⁺ lies 0.97 eV above Zn and OtBu⁺ (rearranged), so it's at best metastable, and a loose complex of those would be lower.", "ωB97M-V": 11.72, "PBE0-D3(BJ)": 11.5, "r²SCAN-D4": 11.55, "B2GP-PLYP-D3(BJ)": 11.76}, {"member": "e⁻ + Si(OtBu)2 → Si(OtBu)⁺ + OtBu + 2 e⁻", "ωB97M-V": 10.53, "PBE0-D3(BJ)": 10.55, "r²SCAN-D4": 10.54, "B2GP-PLYP-D3(BJ)": 10.61}, {"member": "e⁻ + Sn(OtBu)2 → Sn(OtBu)⁺ + OtBu + 2 e⁻", "ωB97M-V": 9.8, "PBE0-D3(BJ)": 9.67, "r²SCAN-D4": 9.7, "B2GP-PLYP-D3(BJ)": 9.82}, {"member": "e⁻ + S(OtBu)2 → S(OtBu)⁺ (as loosely held pieces) + OtBu + 2 e⁻", "note": "S(OtBu)⁺ has 1 stretched or broken C–O bond (2.71 Å). Without the long bond, its pieces are SO (Hirshfeld charge +0.09) and C4H9 (Hirshfeld charge +0.91). So this value isn't comparable with an intact ion's.", "ωB97M-V": 10.66, "PBE0-D3(BJ)": 10.43, "r²SCAN-D4": 10.21, "B2GP-PLYP-D3(BJ)": 10.52}], "agreement": {"margin": 0.05, "all methods": {"on_each_member's_sign": {"agree": 6, "disagree": 0}, "on_each_pair's_order": {"agree": 12, "disagree": 1, "too_close_to_tell": 2}}, "PBE0-D3(BJ) against ωB97M-V": {"on_each_member's_sign": {"agree": 6, "disagree": 0}, "on_each_pair's_order": {"agree": 13, "disagree": 1, "too_close_to_tell": 1}, "mean_difference": -0.15, "mean_absolute_difference_as_percent_of_the_mean_size": 1.5, "mean_absolute_difference_in_changes_between_members_as_percent_of_their_mean_size": 17.1}, "r²SCAN-D4 against ωB97M-V": {"on_each_member's_sign": {"agree": 6, "disagree": 0}, "on_each_pair's_order": {"agree": 12, "disagree": 1, "too_close_to_tell": 2}, "mean_difference": -0.188, "mean_absolute_difference_as_percent_of_the_mean_size": 1.8, "mean_absolute_difference_in_changes_between_members_as_percent_of_their_mean_size": 27.1}, "B2GP-PLYP-D3(BJ) against ωB97M-V": {"on_each_member's_sign": {"agree": 6, "disagree": 0}, "on_each_pair's_order": {"agree": 13, "disagree": 1, "too_close_to_tell": 1}, "mean_difference": 0.0267, "mean_absolute_difference_as_percent_of_the_mean_size": 0.7, "mean_absolute_difference_in_changes_between_members_as_percent_of_their_mean_size": 16.2}}}, {"quantity": "the threshold at 0 K of dissociative attachment, with the electron on what remains, in eV", "methods_and_checks": ["A threshold is the least energy that an electron has to bring for the parts at rest, with no barrier or resonance calculated, and a negative one means that the step gives out energy. Single points in PySCF, in a triple-zeta basis with diffuse functions (quadruple zeta for CCSD(T)), on ωB97X-D3(BJ) structures, with a shared spin–orbit shift and, unless the value is vertical, zero-point energy. A member may never have been made. Each ion has the lowest form that any start reached. Other isomers weren't searched for, and may lie lower. Thresholds of attachment aren't checked against measurements."], "members": [{"member": "e⁻ + Ti(OtBu)2 → Ti(OtBu)⁻ + OtBu", "ωB97M-V": 4.21, "PBE0-D3(BJ)": 4.27, "r²SCAN-D4": 4.36, "B2GP-PLYP-D3(BJ)": 4.55}, {"member": "e⁻ + Zr(OtBu)2 → Zr(OtBu)⁻ + OtBu", "note": "In ωB97M-V, Zr(OtBu)2 is a mixture of spins (⟨S²⟩ is 0.44, against 0.00 for a pure singlet), and no energy is corrected for that. In the reference determinant of B2GP-PLYP-D3(BJ), Zr(OtBu)⁻ is a mixture of spins (⟨S²⟩ is 2.30, against 2.00 for a pure triplet), which makes B2GP-PLYP-D3(BJ) less sure.", "ωB97M-V": 4.67, "PBE0-D3(BJ)": 4.51, "r²SCAN-D4": 4.49, "B2GP-PLYP-D3(BJ)": 4.93}, {"member": "e⁻ + Zn(OtBu)2 → Zn(OtBu)⁻ + OtBu", "ωB97M-V": 1.99, "PBE0-D3(BJ)": 1.91, "r²SCAN-D4": 1.93, "B2GP-PLYP-D3(BJ)": 2.13}, {"member": "e⁻ + Si(OtBu)2 → Si(OtBu)⁻ + OtBu", "ωB97M-V": 4.54, "PBE0-D3(BJ)": 4.06, "r²SCAN-D4": 3.96, "B2GP-PLYP-D3(BJ)": 4.5}, {"member": "e⁻ + Sn(OtBu)2 → Sn(OtBu)⁻ + OtBu", "ωB97M-V": 2.68, "PBE0-D3(BJ)": 2.44, "r²SCAN-D4": 2.39, "B2GP-PLYP-D3(BJ)": 2.83}, {"member": "e⁻ + S(OtBu)2 → S(OtBu)⁻ + OtBu", "ωB97M-V": 1.19, "PBE0-D3(BJ)": 1.14, "r²SCAN-D4": 1.09, "B2GP-PLYP-D3(BJ)": 1.21}], "agreement": {"margin": 0.05, "all methods": {"on_each_member's_sign": {"agree": 6, "disagree": 0}, "on_each_pair's_order": {"agree": 14, "disagree": 1}}, "PBE0-D3(BJ) against ωB97M-V": {"on_each_member's_sign": {"agree": 6, "disagree": 0}, "on_each_pair's_order": {"agree": 14, "disagree": 1}, "mean_difference": -0.158, "mean_absolute_difference_as_percent_of_the_mean_size": 5.5, "mean_absolute_difference_in_changes_between_members_as_percent_of_their_mean_size": 12.6}, "r²SCAN-D4 against ωB97M-V": {"on_each_member's_sign": {"agree": 6, "disagree": 0}, "on_each_pair's_order": {"agree": 14, "disagree": 1}, "mean_difference": -0.177, "mean_absolute_difference_as_percent_of_the_mean_size": 7.1, "mean_absolute_difference_in_changes_between_members_as_percent_of_their_mean_size": 16.6}, "B2GP-PLYP-D3(BJ) against ωB97M-V": {"on_each_member's_sign": {"agree": 6, "disagree": 0}, "on_each_pair's_order": {"agree": 14, "disagree": 0, "too_close_to_tell": 1}, "mean_difference": 0.145, "mean_absolute_difference_as_percent_of_the_mean_size": 4.9, "mean_absolute_difference_in_changes_between_members_as_percent_of_their_mean_size": 9.9}}}]}